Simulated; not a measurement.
{"formula": "GaVF6", "space_group": "R-3", "property": "lattice thermal conductivity", "of": {"temperature_K": 300}, "method": {"name": "the phonons' Boltzmann equation with three-phonon, four-phonon and isotope scattering but none by spins, and wave-like tunnelling between branches, on forces from r²SCAN+U", "program": "The DFT code, phono3py 4.13 and FourPhonon 1.3, with our own scripts for the force constants", "known_error": "In our test of r²SCAN near 300 K on 44 crystals that are bonded in three dimensions, it lay typically 13% above single crystals' measured values and 50% above polycrystals', and one in ten was off by a factor of 2. None of those was a metal or a magnet, or held hydrogen."}, "notes": ["The crystal is taken as perfectly ordered, and any mixing of its elements on one kind of site, as in a solid solution, would usually lower the conductivity, and greatly if their masses differ widely.", "The conductivity is a mean over directions, for the perfect lattice as it is at 0 K, whether or not that survives to this temperature.", "The force constants were fitted to the forces in 170 randomly displaced supercells, with Born charges found by perturbation theory with PBEsol+U, on the crystal as relaxed in that, with a U of 2.4 eV on V.", "The forces are those of the ferromagnetic state that was calculated, at 0 K. Heat that the spins carry is left out, and so is their scattering of phonons. That scattering would lower the lattice's part, above all where the spins are disordered. In our test at 300 K, MnF₂, MnO and MnTe, and NiO and Fe₂O₃ with a U, came out at 0.7 to 1.4 times their measured conductivities, but Cr₂O₃ at 3.4 times.", "The strongest bonds set the cubic forces' share, which says little of a loosely held atom.", "The carriers' medians are weighted by the heat that each mode carries, and that of the free path needn't be the product of the other two. These medians follow whichever modes still carry the heat, so more scattering can raise them.", "Branches are counted from the lowest at each wavevector.", "The phonons' mesh has 1,089 wavevectors, and a listed mode's share of the heat is that of all its equivalent wavevectors together. The modes nearest Γ also stand for the longer waves that the mesh misses, so their shares, and those of the lowest frequencies, depend on the mesh.", "Tunnelling between branches is in the conductivity, and is left out of the shares of the heat and of the medians.", "The heat capacity and the diffusivity too are the vibrations' alone.", "Wavevectors q are in the reciprocal axes of the conventional cell.", "The remaining notes are on the crystal's structure and ground state.", "In our tests on five chlorides and bromides, the gap in r²SCAN with a U was up to 1.5 eV too narrow. We have tested no fluoride, whose gap may be several eV too narrow.", "r²SCAN+U can choose the wrong magnetic order, or give one to a crystal that really has none."], "caution": "The crystal's structure or ground state is in some doubt; see the notes after the results.", "structure": {"cell": {"a": 5.007, "c": 13.29}, "sites": [["Ga", "3a", 0, 0, 0], ["V", "3b", 0, 0, 0.5], ["F", "18f", 0.005, 0.3834, 0.7486]], "relaxed_in": "r²SCAN+U (U = 1 eV on V)", "starting_structure": "a calculated one from the Alexandria database"}, "values": {"conductivity_W_per_m_K": 9.8, "conductivity_by_axis_W_per_m_K": {"a": 8.5, "b": 8.5, "c": 12}, "isotopically_pure_conductivity_W_per_m_K": 9.8, "conductivity_in_100_nm_grains_W_per_m_K": 7.3, "conductivity_by_axis_within_one_100_nm_grain_W_per_m_K": {"a": 6.5, "b": 6.5, "c": 8.8}, "frequency_below_which_heat_is_carried_in_100_nm_grains_cm-1": {"50%": 95, "90%": 308}, "percent_of_heat_by_the_lowest_three_branches_in_100_nm_grains": 74, "lattice_thermal_diffusivity_mm2_per_s": 3.5, "isochoric_heat_capacity_MJ_per_m3_K": 2.81, "heat_carriers": {"median_free_path_nm": 21, "median_speed_km_per_s": 3.4, "median_lifetime_ps": 6.1, "percent_of_heat_capacity_that_carries_half_the_heat": 2.4}, "frequency_below_which_heat_is_carried_cm-1": {"50%": 80, "90%": 243}, "percent_of_heat_by_frequency_cm-1": {"0 to 50": 28, "50 to 100": 36, "100 to 150": 17, "150 to 200": 5, "200 to 250": 4, "250 to 300": 2, "300 to 350": 1, "350 to 400": 2, "over 400": 4}, "percent_of_heat_by_branch": {"1": 33, "2": 31, "3": 16, "4": 1, "5": 2, "6": 1, "7 to 24": 16}, "modes_that_carry_the_most_heat": [{"branch": 2, "at": "q = (1/11, 0, 0)", "equivalent_wavevectors": 6, "frequency_cm-1": 25, "speed_km_per_s": 4.4, "lifetime_ps": 54, "percent_of_heat": 4.3}, {"branch": 1, "at": "q = (1/11, 0, 0)", "equivalent_wavevectors": 6, "frequency_cm-1": 22, "speed_km_per_s": 4.4, "lifetime_ps": 51, "percent_of_heat": 4.1}, {"branch": 2, "at": "q = (0, 1/11, 1/3)", "equivalent_wavevectors": 6, "frequency_cm-1": 33, "speed_km_per_s": 4.0, "lifetime_ps": 43, "percent_of_heat": 3.0}, {"branch": 3, "at": "q = (1/11, 0, 0)", "equivalent_wavevectors": 6, "frequency_cm-1": 35, "speed_km_per_s": 5.9, "lifetime_ps": 19, "percent_of_heat": 2.7}, {"branch": 3, "at": "q = (0, 0, 1/3)", "equivalent_wavevectors": 2, "frequency_cm-1": 47, "speed_km_per_s": 5.5, "lifetime_ps": 28, "percent_of_heat": 1.6}, {"branch": 1, "at": "q = (0, 1/11, 1/3)", "equivalent_wavevectors": 6, "frequency_cm-1": 28, "speed_km_per_s": 2.9, "lifetime_ps": 34, "percent_of_heat": 1.2}, {"branch": 1, "at": "q = (1/11, 0, 1/3)", "equivalent_wavevectors": 6, "frequency_cm-1": 26, "speed_km_per_s": 2.5, "lifetime_ps": 45, "percent_of_heat": 1.2}, {"branch": 3, "at": "q = (1/11, 0, 1/3)", "equivalent_wavevectors": 6, "frequency_cm-1": 58, "speed_km_per_s": 5.1, "lifetime_ps": 10, "percent_of_heat": 1.1}], "heat_capacity_weighted_anharmonic_linewidth_percent_of_frequency": 2.2, "cubic_forces_at_classical_thermal_displacements_percent_of_harmonic": 19, "four_phonon_percent_of_heat_carrying_phonons_scattering": 8, "tunnelling_percent_of_conductivity": 5}, "ground_state": {"method": "r²SCAN+U", "program": "dft", "energy_above_hull_meV_per_atom": 0, "magnetic_order": "ferromagnetic", "kind_of_order_is_decided_in_this_method": false}, "notes_on_the_results": {"notes": ["The conductivity would be 9% higher without four-phonon scattering, and 1% lower in the relaxation-time approximation.", "Our own correction for the longest sound waves, which phono3py's mesh samples poorly, gives 9% of the conductivity.", "The grains' walls are taken to scatter every phonon. The conductivity in grains includes 0.45 W/(m K) of tunnelling, which was calculated again with the walls' scattering added to the modes' widths. The values by axis within one grain include tunnelling.", "Tunnelling isn't calculated again for the mean values without four-phonon scattering and with one isotope of each element, but is held at 0.45 W/(m K).", "By the fitted force constants, the lowest optical mode at Γ is 136 cm⁻¹, with 100% of its kinetic energy on F; and the lowest mode of the waves that double the cell, at q = (0, 1/2, 1), is 77 cm⁻¹, with 39% of its kinetic energy on F, 37% on Ga and 24% on V. A mode can be low because its atoms are heavy, so these shares needn't show which atom is held most loosely.", "A separate calculation of its harmonic spectrum, by frozen waves, found no imaginary mode at its own wavevectors.", "The remaining notes are on the crystal's structure and ground state.", "The magnetic order is undecided, since the lowest states are too close to rank with confidence."]}, "run_times": {"this_property": ["Drawing of randomly displaced supercells: 2 s on 4 vCPUs (AMD EPYC).", "r²SCAN+U single point, 158 runs (spin-polarised): from 12 s (24 atoms, 24 k-points) to 1.9 min (40 atoms, 12 k-points) on 16 vCPUs, summing to 78 min.", "r²SCAN+U single point, 16 runs (24 atoms, 18 k-points, spin-polarised): 29 to 61 s each on 4 vCPUs (AMD EPYC), summing to 12 min.", "PBEsol+U single point, 5 runs (8 atoms, spin-polarised): from 6 s (98 k-points) to 14 s (432 k-points) on 4 vCPUs (AMD EPYC), summing to 39 s.", "PBEsol+U search for the lowest filling of the orbitals, 2 runs (8 atoms, 3×3×3 k-mesh, spin-polarised, light settings): 3 to 11 s each on 4 vCPUs (AMD EPYC).", "PBEsol+U relaxation (8 atoms, 98 k-points, spin-polarised, 7 steps): 14 s on 4 vCPUs (AMD EPYC).", "PBEsol+U single point with band energies, 2 runs (8 atoms, 432 k-points, spin-polarised): 10 s (bands at 11 k-points) and 14 s (bands at 91 k-points) on 4 vCPUs (AMD EPYC).", "PBEsol+U DFPT permittivity and Born charges with their ground state (8 atoms, 162 k-points, further k-points of its own for the field's response, spin-polarised): 13 s on 16 vCPUs (AMD EPYC).", "phono3py and FourPhonon, phonon Boltzmann transport with three-phonon scattering and randomly sampled four-phonon processes, after a fit of force constants to given forces (8 atoms, 1,089 three-phonon q-points): 4.5 min on 16 vCPUs (AMD EPYC).", "Together these used 23 vCPU-hours."]}}